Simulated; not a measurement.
{"formula": "AcCdCr2O8", "space_group": "I-4m2", "property": "magnetic ground state among collinear orders", "method": {"name": "r²SCAN+U (U = 1 eV on Cr)", "program": "dft", "known_error": "On oxides and halides with a U in our tests, it told rightly whether a magnet has a net moment or is an antiferromagnet in 158 of 184, missed measured ordered moments by 0.3 μB on average, and gave an order to 10 of 11 that really have none."}, "notes": ["The moments are spins alone, and a site's is that within a sphere whose radius is about 0.4 of its atom's shortest bond.", "A label such as Cr1 counts that element's sites, in the structure's order.", "The values with spin–orbit coupling rest on a further run, with no atom moved and the spins started along c. All the others leave it out."], "caution": "Some of these results are doubtful; see the notes after them.", "values": {"magnetic_order": "antiferromagnetic", "kind_of_order_is_decided_in_this_method": true, "net_moment_μB_per_formula_unit": 0.0, "site_moments_μB": {"Cr1": [0.72, -0.72]}, "with_spin_orbit": {"sizes_of_spin_moments_μB": {"Cr": {"from": 0.02, "to": 0.72}}}, "without_it_on_the_same_k_points": {"sizes_of_spin_moments_μB": {"Cr": {"from": 0.02, "to": 0.72}}}, "list_of_orders": [{"order": "the ground state's order (spins opposed in half of the Cr1–Cr1 pairs at 6.19 Å, all at 6.50 Å and half at 7.44 Å)", "energy_meV_per_magnetic_atom": -7.7}, {"order": "spins opposed in half of the Cr1–Cr1 pairs at 6.19 Å, all at 6.50 Å and all at 7.44 Å", "energy_meV_per_magnetic_atom": -7.4}, {"order": "parallel spins", "energy_meV_per_magnetic_atom": 0}, {"order": "spins opposed in half of the Cr1–Cr1 pairs at 6.19 Å, none at 6.50 Å and all at 7.44 Å", "energy_meV_per_magnetic_atom": 2.6}, {"order": "spins opposed in all of the Cr1–Cr1 pairs at 6.19 Å, none at 6.50 Å and none at 7.44 Å", "energy_meV_per_magnetic_atom": 2.9}]}, "structure": {"cell": {"a": 7.444, "c": 6.5}, "sites": [["Cd", "2a", 0, 0, 0], ["Cr", "2b", 0, 0, 0.5], ["Cr", "2c", 0, 0.5, 0.25], ["Ac", "2d", 0, 0.5, 0.75], ["O", "8i", 0.1752, 0, 0.3351], ["O", "8i", 0.3233, 0, 0.9026]], "relaxed_in": "r²SCAN+U (U = 1 eV on Cr)", "starting_structure": "a calculated one from the Alexandria database"}, "ground_state": {"method": "r²SCAN+U", "program": "dft", "energy_above_hull_meV_per_atom": 70}, "notes_on_the_results": {"notes": ["By their coarse meshes of k-points, the list's energies can be several meV off.", "Spins are opposed in half of the Cr1–Cr1 pairs at 6.19 Å and in all at 6.50 Å. The spins form alternating (101) layers, 4.9 Å apart. With its spins parallel, the net moment is 1.00 μB per formula unit, which counts the spin outside the spheres too.", "This is the lowest state found from 13 collinear starts. The list's distances and energies, per magnetic atom, are from rougher runs with fewer k-points, on the structure relaxed from parallel spins. With the full k-points, and relaxed only where that promised a gain, this state lies 7.6 meV per magnetic atom below parallel spins. Relaxing this order promised next to no gain, so its structure is the one to which the parallel start relaxed. The list leaves out the state without moments, which lies at +310. The atoms that count as magnetic here are half of the Cr.", "The electrons with a U may settle in several states, and this is the lowest that a search found in this cell.", "In our tests on oxides of tetravalent or pentavalent Cr, so narrow a gap in r²SCAN with a U was typically a quarter of HSE06's. So it may be several times too narrow, though the only one that we could set against measurement was too wide."]}}